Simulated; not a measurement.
{"formula": "ZrAgZn14", "space_group": "Amm2", "property": "Bader charges", "method": {"name": "r²SCAN, with Bader's analysis of the density", "program": "our DFT code", "known_error": "In our tests on over 100 crystals, our DFT code's and VASP's mean charges of an element differed by 0.01 e in the median, and by about 0.3 e at most, in perchlorates, where our DFT code's match a calculation with all the electrons."}, "notes": ["Sites are numbered by element in the order of the structure's list, and are given only where an element's atoms differ by 0.05 e or more.", "A Bader charge is not an oxidation state: in a salt it's usually smaller, and in an alloy it also counts how the atoms share the space.", "Our own script averages the atoms' charges, and gives any maximum of the density on a bond between two like atoms of a non-metal or metalloid to those atoms.", "Electrons between the atoms, as in an electride, count as an atom's unless the density has a maximum there."], "structure": {"cell": {"a": 8.429, "b": 6.307, "c": 9.2}, "sites": [["Zr", "2a", 0, 0, 0], ["Ag", "2a", 0, 0, 0.4377], ["Zn", "2b", 0.5, 0, 0.4115], ["Zn", "2b", 0.5, 0, 0.9825], ["Zn", "4c", 0.2457, 0, 0.2411], ["Zn", "4c", 0.2581, 0, 0.8038], ["Zn", "4d", 0, 0.2041, 0.7208], ["Zn", "4e", 0.5, 0.2104, 0.6998], ["Zn", "8f", 0.2592, 0.2139, 0.5242]], "relaxed_in": "r²SCAN", "starting_structure": "a calculated one from the Alexandria database"}, "values": {"mean_charges_e": {"Zr": 1.3, "Ag": -0.43, "Zn": -0.06}, "charges_of_unlike_sites_e": {"Zn1": -0.09, "Zn2": 0.12, "Zn3": 0.09, "Zn4": -0.14, "Zn5": -0.16, "Zn6": -0.07, "Zn7": -0.08}, "mean_basin_volumes_Å3": {"Zr": 14.9, "Ag": 18.5, "Zn": 15.1}}, "ground_state": {"method": "r²SCAN", "program": "our DFT code", "energy_above_hull_meV_per_atom": 93, "magnetic_order": "none"}, "run_times": {"this_property": ["Our DFT code, r²SCAN single point with Bader charges (16 atoms, 1,008 k-points): 34 s on 16 vCPUs (AMD EPYC)."]}}